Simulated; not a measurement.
{"conductor": "Ta (bcc)", "boundary": "Σ81 (778)[1-10] symmetric tilt boundary", "disorientation_deg": 60.4, "series": ["The resistance of grain boundaries in Ta (bcc): symmetric tilt about [1-10]", "The resistance of the Σ81 (778)[1-10] symmetric tilt boundary in cubic conductors"], "method": "Landauer transmission at zero bias between two semi-infinite perfect crystals, from plane-wave PAW DFT in our DFT code, in r²SCAN, PBEsol and LAK (the meta-GGA of Lebeda, Aschebrock and Kümmel), all on one structure. The junction's potential comes from a slab of 420 atoms, with about 15 Å or more of each crystal, k-points that span 38 Å or more, a Gaussian smearing of 0.1 eV and no search for lower electronic states. Each crystal's potential comes from a bulk run of its own. The plane waves fade out smoothly around 330 eV in r²SCAN, 300 eV in PBEsol and 570 eV in LAK. The conductance per area, G, is averaged over the electrons' energies at 300 K, with the atoms at rest, and is summed over 99 inequivalent k-points in r²SCAN, which the program refined. With G₁ and G₂ the perfect crystals' ballistic conductances, the specific resistance is 1/G − (1/G₁ + 1/G₂)/2, a formula that takes the arriving electrons' directions to be randomised. 1 fΩ m² is 10⁻¹⁵ Ω m². In r²SCAN, PBEsol and LAK we left out the program's second self-consistent run, at 300 K and on refined k-points.", "structure_found_by": "The clean boundary is flat, ordered and at 0 K. 7,610 trials on interatomic potentials, ranked by the learned potential PET-MAD, proposed its forms. r²SCAN relaxed the best in a periodic bicrystal, whose boundaries are about 13 Å apart, and this is the lowest that ended soundly, or the simplest that ties with it. It was then set between two perfect crystals at r²SCAN's lattice, which were held at the offset of that bicrystal's grains, and r²SCAN relaxed the 25 Å between them again, in a slab with about 7 Å or more of each.", "tests": "On 15 ordered grain boundaries in 11 conductors, 25 Å of each crystal in the slab changed the resistance by at most 0.5%. Relaxing a region about 10 Å thicker around each of those boundaries changed its resistance by at most 2%. As a second code, SIESTA with TBtrans repeated 200 of our smaller ordered boundaries in PBEsol, on the same structures and by the same formula. Of those, 95 had a guest, and 183 were drawn at random. It gave no result on 2 more. Our DFT code's whole resistance differed from SIESTA's by a median 1.3%, and by at most 20%.", "lab_check": "This method missed its lab check. As a share of what measured polycrystals show for each boundary crossed, which is itself uncertain by up to twofold, the median resistance of clean coincidence boundaries was about 90% in Al, 20% in Cu and 20% in Ni. Against less certain measurements it was about 50% in Au and 80% in Mo. Aluminium's coherent twin resisted 9 times as much as in its one measurement, in each of two programs. Earlier studies by this method missed too, as real boundaries in bulk metals resisted more than the calculated ones.", "doubts": ["Some of these results are doubtful; see the notes after them."], "results": {"r²SCAN": {"specific_resistance_fOhm_m2": 1.14, "conductance_per_fOhm_m2": 0.5811, "perfect_crystal's_ballistic_conductance_per_fOhm_m2": 1.72, "percent_of_channels_reflected": 66.1, "program's_estimate_of_the_k_sum's_error_in_the_conductance_percent": 0.6}, "PBEsol": {"specific_resistance_fOhm_m2": 1.06, "conductance_per_fOhm_m2": 0.6163, "perfect_crystal's_ballistic_conductance_per_fOhm_m2": 1.76, "percent_of_channels_reflected": 65.0, "program's_estimate_of_the_k_sum's_error_in_the_conductance_percent": 0.7}, "LAK": {"specific_resistance_fOhm_m2": 1.27, "conductance_per_fOhm_m2": 0.5327, "perfect_crystal's_ballistic_conductance_per_fOhm_m2": 1.63, "percent_of_channels_reflected": 67.4, "program's_estimate_of_the_k_sum's_error_in_the_conductance_percent": 0.8}, "PBEsol+SOC": {"no_result": "It ran out of memory."}}, "range_across_methods_as_percent_of_their_mean": 18.2, "resistivity_that_one_such_boundary_across_a_line_every_10_nm_would_add_uOhm_cm": {"r²SCAN": 11.4, "PBEsol": 10.6, "LAK": 12.7}, "copper_calculated_likewise": {"boundary": "Σ5 (210)[001] symmetric tilt boundary", "specific_resistance_fOhm_m2": {"r²SCAN": 0.142, "PBEsol": 0.14, "LAK": 0.146}, "this_boundary's_over_that": {"r²SCAN": 8.0, "PBEsol": 7.6, "LAK": 8.7}}, "the_boundary": {"about": "In r²SCAN, for the clean boundary in the periodic bicrystal. A bond joins atoms within 3.99 Å. An atom is disturbed if its neighbours lie, as a root mean square, over a tenth of the shortest bond from their places in either grain. The grains are distorted even in their middles, so the bicrystal's two boundaries interact. ", "lattice_constants_A": [3.305, 3.305, 3.305], "energy_J_m2": 1.344, "excess_volume_A3_per_A2": 0.2, "repeat's_area_A2": 139.0, "the_boundary's_plane_is": "no mirror or glide plane", "disturbed_atoms_per_nm2": 36.7, "net_bonds_missing_per_nm2": 9.4, "shortest_distances_A": {"bicrystal": {"Ta–Ta": 2.59}, "bulk": {"Ta–Ta": 2.86}}}, "its_electrons": {"method": "r²SCAN", "percent_reflected_at_0.15_eV_below_the_Fermi_level_at_it_and_0.15_eV_above": [67, 66, 66], "least_and_most_Bader_charge_e": {"between_the_crystals": {"Ta": [-0.29, 0.4]}, "in_the_lower_crystal": {"Ta": 0.0}}}, "structure": {"repeat_in_the_plane_A": [[9.3474, 0.0, 0.0], [2.3369, 14.8717, 0.0]], "lower_crystal": {"fills_the_heights_below_A": 0.364, "vectors_A": [[-4.6737, 0.0, 0.0], [-2.3369, -14.8717, 0.0], [-2.3369, -4.0392, 0.2597]], "atoms_A": [["Ta", 6.989, 6.758, 6.206]]}, "atoms_between_A": [["Ta", 6.991, 6.386, 0.477], ["Ta", 2.314, 6.388, 0.476], ["Ta", 4.651, 2.347, 0.744], ["Ta", 9.327, 2.346, 0.745], ["Ta", 4.653, 13.18, 1.008], ["Ta", 9.326, 13.177, 1.011], ["Ta", 2.313, 9.147, 1.275], ["Ta", 6.993, 9.147, 1.278], ["Ta", 9.327, 5.109, 1.529], ["Ta", 4.653, 5.104, 1.523], ["Ta", 6.988, 1.058, 1.782], ["Ta", 2.318, 1.057, 1.794], ["Ta", 6.996, 11.9, 2.065], ["Ta", 2.312, 11.894, 2.06], ["Ta", 4.654, 7.849, 2.304], ["Ta", 9.328, 7.862, 2.323], ["Ta", 2.319, 3.807, 2.566], ["Ta", 6.988, 3.808, 2.568], ["Ta", 2.308, 14.637, 2.84], ["Ta", 6.998, 14.65, 2.849], ["Ta", 9.327, 10.61, 3.125], ["Ta", 4.655, 10.602, 3.096], ["Ta", 6.986, 6.57, 3.351], ["Ta", 2.323, 6.565, 3.349], ["Ta", 4.654, 2.535, 3.621], ["Ta", 9.327, 2.521, 3.599], ["Ta", 4.658, 13.363, 3.863], ["Ta", 9.323, 13.361, 3.888], ["Ta", 2.314, 9.321, 4.13], ["Ta", 6.995, 9.323, 4.133], ["Ta", 9.326, 5.276, 4.371], ["Ta", 4.655, 5.28, 4.388], ["Ta", 6.988, 1.242, 4.648], ["Ta", 2.315, 1.235, 4.669], ["Ta", 7.003, 12.081, 4.908], ["Ta", 2.307, 12.077, 4.895], ["Ta", 4.655, 8.011, 5.138], ["Ta", 9.327, 8.039, 5.169], ["Ta", 2.322, 3.996, 5.412], ["Ta", 6.986, 4.004, 5.403], ["Ta", 11.646, 14.819, 5.702], ["Ta", 7.001, 14.839, 5.728], ["Ta", 9.329, 10.821, 6.04], ["Ta", 4.656, 10.793, 5.91], ["Ta", 6.975, 6.751, 6.208], ["Ta", 2.335, 6.752, 6.203], ["Ta", 9.322, 2.684, 6.409], ["Ta", 4.657, 2.73, 6.458], ["Ta", 4.656, 13.563, 6.672], ["Ta", 9.32, 13.581, 6.75], ["Ta", 6.967, 9.5, 6.946], ["Ta", 2.344, 9.497, 6.941], ["Ta", 9.327, 5.457, 7.184], ["Ta", 4.657, 5.499, 7.296], ["Ta", 2.317, 1.445, 7.515], ["Ta", 6.977, 1.41, 7.535], ["Ta", 7.028, 12.269, 7.75], ["Ta", 2.28, 12.264, 7.737], ["Ta", 9.33, 8.216, 7.942], ["Ta", 4.657, 8.236, 8.051], ["Ta", 2.303, 4.181, 8.233], ["Ta", 7.021, 4.191, 8.237], ["Ta", 9.339, 0.158, 8.625], ["Ta", 4.629, 0.197, 8.684], ["Ta", 4.662, 11.014, 8.756], ["Ta", 2.354, 6.859, 9.087], ["Ta", 6.97, 6.865, 9.094], ["Ta", 4.673, 3.019, 9.223], ["Ta", 9.321, 2.91, 9.231], ["Ta", 9.335, 11.031, 9.335], ["Ta", 4.653, 13.68, 9.399], ["Ta", 9.338, 13.853, 9.582], ["Ta", 6.879, 9.59, 9.656], ["Ta", 2.444, 9.585, 9.649], ["Ta", 9.343, 5.588, 10.068], ["Ta", 6.954, 1.597, 10.398], ["Ta", 2.355, 1.527, 10.408], ["Ta", 6.913, 12.491, 10.552], ["Ta", 2.425, 12.477, 10.538], ["Ta", 9.338, 8.236, 10.641], ["Ta", 4.667, 5.716, 10.76], ["Ta", 2.233, 4.249, 10.969], ["Ta", 4.66, 8.503, 11.031], ["Ta", 7.124, 4.279, 11.021], ["Ta", 4.64, 2.824, 11.917], ["Ta", 7.062, 7.148, 12.003], ["Ta", 4.693, 13.972, 11.987], ["Ta", 4.683, 11.092, 11.998], ["Ta", 2.262, 7.127, 11.999], ["Ta", 9.4, 2.885, 11.994], ["Ta", 7.874, 10.216, 12.026], ["Ta", 9.356, 12.609, 12.016], ["Ta", 10.833, 10.211, 12.024], ["Ta", 8.788, 0.09, 12.053], ["Ta", 5.265, 0.08, 12.218], ["Ta", 9.323, 5.48, 13.267], ["Ta", 6.11, 4.808, 13.436], ["Ta", 3.149, 4.763, 13.43], ["Ta", 2.312, 1.756, 13.434], ["Ta", 2.463, 12.482, 13.473], ["Ta", 6.927, 12.454, 13.501], ["Ta", 9.349, 8.302, 13.52], ["Ta", 7.089, 1.915, 13.515], ["Ta", 4.657, 7.21, 13.572], ["Ta", 6.513, 9.538, 14.214], ["Ta", 2.837, 9.535, 14.214], ["Ta", 9.392, 13.919, 14.43], ["Ta", 4.698, 13.825, 14.573], ["Ta", 9.37, 11.012, 14.609], ["Ta", 9.384, 2.993, 14.769], ["Ta", 4.682, 2.809, 14.827], ["Ta", 7.135, 6.913, 15.051], ["Ta", 2.208, 6.906, 15.047], ["Ta", 0.044, 0.248, 15.36], ["Ta", 4.68, 11.198, 15.371], ["Ta", 4.708, 0.151, 15.428], ["Ta", 7.123, 4.127, 15.894], ["Ta", 2.258, 4.122, 15.899], ["Ta", 4.68, 8.336, 16.161], ["Ta", 9.356, 8.386, 16.179], ["Ta", 4.685, 5.513, 16.186], ["Ta", 2.288, 12.338, 16.271], ["Ta", 7.102, 12.321, 16.288], ["Ta", 7.029, 1.419, 16.5], ["Ta", 2.377, 1.451, 16.501], ["Ta", 9.363, 5.59, 16.817], ["Ta", 2.352, 9.582, 17.077], ["Ta", 7.018, 9.579, 17.083], ["Ta", 9.381, 13.635, 17.301], ["Ta", 4.696, 13.615, 17.349], ["Ta", 9.368, 2.774, 17.599], ["Ta", 4.701, 2.782, 17.604], ["Ta", 6.999, 6.808, 17.852], ["Ta", 2.379, 6.812, 17.854], ["Ta", 9.366, 10.891, 18.001], ["Ta", 4.69, 10.864, 18.167], ["Ta", 0.016, 0.025, 18.324], ["Ta", 4.715, 0.016, 18.345], ["Ta", 7.053, 4.064, 18.639], ["Ta", 2.34, 4.056, 18.635], ["Ta", 9.365, 8.113, 18.909], ["Ta", 4.689, 8.116, 18.94], ["Ta", 7.045, 12.154, 19.14], ["Ta", 2.345, 12.163, 19.126], ["Ta", 7.041, 1.315, 19.388], ["Ta", 2.361, 1.303, 19.369], ["Ta", 9.369, 5.355, 19.665], ["Ta", 4.695, 5.344, 19.593], ["Ta", 2.345, 9.403, 19.92], ["Ta", 7.04, 9.401, 19.923], ["Ta", 4.699, 13.438, 20.167], ["Ta", 9.371, 13.427, 20.16], ["Ta", 4.697, 2.599, 20.421], ["Ta", 9.373, 2.575, 20.464], ["Ta", 7.023, 6.637, 20.689], ["Ta", 2.364, 6.634, 20.688], ["Ta", 9.368, 10.684, 20.94], ["Ta", 4.694, 10.688, 20.966], ["Ta", 2.355, 14.706, 21.201], ["Ta", 7.041, 14.715, 21.199], ["Ta", 2.369, 3.883, 21.462], ["Ta", 7.025, 3.885, 21.462], ["Ta", 4.693, 7.913, 21.734], ["Ta", 9.369, 7.933, 21.729], ["Ta", 7.041, 11.966, 21.993], ["Ta", 2.35, 11.967, 21.988], ["Ta", 7.036, 1.131, 22.239], ["Ta", 2.358, 1.128, 22.23], ["Ta", 9.371, 5.168, 22.495], ["Ta", 4.695, 5.169, 22.489], ["Ta", 2.359, 9.211, 22.765], ["Ta", 7.031, 9.207, 22.765], ["Ta", 4.697, 13.246, 23.019], ["Ta", 9.37, 13.248, 23.023], ["Ta", 4.696, 2.423, 23.272], ["Ta", 9.371, 2.417, 23.289], ["Ta", 7.033, 6.454, 23.548], ["Ta", 2.358, 6.455, 23.548], ["Ta", 9.369, 10.498, 23.811], ["Ta", 4.696, 10.5, 23.816], ["Ta", 2.359, 14.537, 24.067], ["Ta", 7.033, 14.543, 24.06], ["Ta", 2.362, 3.7, 24.326], ["Ta", 7.031, 3.702, 24.327], ["Ta", 4.695, 7.739, 24.591], ["Ta", 9.37, 7.743, 24.597], ["Ta", 7.034, 11.782, 24.86], ["Ta", 2.359, 11.78, 24.861]], "upper_crystal": {"fills_the_heights_above_A": 24.975, "vectors_A": [[4.6737, 0.0, 0.0], [2.3369, 14.8717, 0.0], [2.3369, 4.0392, 0.2597]], "atoms_A": [["Ta", 4.696, 8.114, 18.873]]}}, "notes_on_the_results": {"doubts": ["Few or none of the search's random starts led straight to this form, so a lower one may well exist.", "A lower candidate was set aside, since its grains had distorted to their middles or its relaxation hadn't ended.", "The bicrystal in which it was searched was distorted even in its grains' middles, so thicker grains may have another form.", "In the transmission's longer slab r²SCAN leaves a force of 0.16 eV/Å on a relaxed atom."]}, "run_times": ["r²SCAN relaxation between two leads, in our DFT code (296 atoms): 82 s on one H100.", "r²SCAN transmission in our DFT code (420 atoms): 1,281 s on one H100.", "PBEsol transmission in our DFT code (420 atoms): 1,050 s on one H100.", "LAK transmission in our DFT code (420 atoms): 3,698 s on one H100.", "transmission in our DFT code, with no result as it ran out of memory, 3 runs: 60 to 64 s each on one H100.", "PBEsol+SOC transmission in our DFT code, in which at least one calculation stopped for want of memory, 3 runs: 4 to 10 s each on 32 vCPUs (AMD EPYC, Intel Xeon)."]}